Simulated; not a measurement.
{"formula": "Sr3CaCu2O6", "space_group": "Cm", "property": "electric field gradients and quadrupole couplings", "method": {"name": "r²SCAN+U (U = 3 eV on Cu)", "program": "dft", "known_error": "In our tests on 74 crystals, none a known magnet or with a U, 83 quadrupole couplings lay typically 10% from the measured ones, but small ones can be far off, and in four salts with nearly degenerate d orbitals Fe's Mössbauer splittings were mostly 1.6 to 3 times too large."}, "notes": ["The gradients are for atoms at rest. Vzz is the tensor's principal value of largest size. A coupling is the size of eQVzz/h, for the isotope's tabulated quadrupole moment Q (Stone, IAEA, INDC(NDS)-0833, 2021). A site's number counts its element's sites in the structure's order.", "The gradients are those of the magnetic state, whose order, uneven filling of the orbitals or slight distortion can give a site a gradient or an asymmetry that the structure's symmetry forbids. Where it makes a site's atoms differ, the largest is given. An NQR line leaves out the hyperfine field of that order, which would split it.", "The remaining notes are on the crystal's structure and ground state.", "In our tests on ten oxides and oxychlorides of divalent Cu, the gap in r²SCAN with a U missed measured ones by 0.4 eV on average, and was from 1.0 too narrow to 0.4 too wide.", "r²SCAN+U can choose the wrong magnetic order, or give one to a crystal that really has none."], "caution": "Some of these results are doubtful; see the notes after them.", "structure": {"cell": {"a": 13.03, "b": 3.88, "c": 6.883, "beta": 105.29}, "sites": [["Sr", "2a", 0, 0, 0], ["Sr", "2a", 0.0019, 0, 0.4969], ["Sr", "2a", 0.2969, 0, 0.6467], ["Ca", "2a", 0.2966, 0, 0.1463], ["Cu", "2a", 0.6493, 0, 0.3142], ["Cu", "2a", 0.6502, 0, 0.8319], ["O", "2a", 0.1524, 0, 0.3158], ["O", "2a", 0.1529, 0, 0.8335], ["O", "2a", 0.4903, 0, 0.2434], ["O", "2a", 0.4938, 0, 0.7445], ["O", "2a", 0.8049, 0, 0.3894], ["O", "2a", 0.8048, 0, 0.9124]], "relaxed_in": "r²SCAN+U (U = 3 eV on Cu)", "starting_structure": "a calculated one from the Materials Project"}, "values": {"sites": {"Sr1": {"Vzz_1e21_V_per_m2": -1.34, "asymmetry": 0.4, "isotope": "87Sr", "quadrupole_coupling_size_MHz": 9.85, "highest_NQR_line_MHz": 1.62}, "Sr2": {"Vzz_1e21_V_per_m2": 1.98, "asymmetry": 0.25, "isotope": "87Sr", "quadrupole_coupling_size_MHz": 14.6, "highest_NQR_line_MHz": 2.42}, "Sr3": {"Vzz_1e21_V_per_m2": 3.1, "asymmetry": 0.63, "isotope": "87Sr", "quadrupole_coupling_size_MHz": 22.8, "highest_NQR_line_MHz": 3.68}, "Ca": {"Vzz_1e21_V_per_m2": 0.2, "asymmetry": 0.7, "isotope": "43Ca", "quadrupole_coupling_size_MHz": 0.197, "highest_NQR_line_MHz": 0.04}, "Cu1": {"Vzz_1e21_V_per_m2": 0.92, "asymmetry": 0.19, "Vzz_axis": "along b (towards a neighbouring O)", "isotope": "63Cu", "quadrupole_coupling_size_MHz": 4.87, "highest_NQR_line_MHz": 2.45}, "Cu2": {"Vzz_1e21_V_per_m2": -1.03, "asymmetry": 0.84, "Vzz_axis": "towards a neighbouring O", "isotope": "63Cu", "quadrupole_coupling_size_MHz": 5.47, "highest_NQR_line_MHz": 3.04}, "O1": {"Vzz_1e21_V_per_m2": 11.4, "asymmetry": 0.53, "isotope": "17O", "quadrupole_coupling_size_MHz": 7.06, "highest_NQR_line_MHz": 2.02}, "O2": {"Vzz_1e21_V_per_m2": 11.3, "asymmetry": 0.56, "isotope": "17O", "quadrupole_coupling_size_MHz": 6.97, "highest_NQR_line_MHz": 1.98}, "O3": {"Vzz_1e21_V_per_m2": 7.26, "asymmetry": 0.31, "isotope": "17O", "quadrupole_coupling_size_MHz": 4.5, "highest_NQR_line_MHz": 1.32}, "O4": {"Vzz_1e21_V_per_m2": 6.37, "asymmetry": 0.31, "isotope": "17O", "quadrupole_coupling_size_MHz": 3.94, "highest_NQR_line_MHz": 1.16}, "O5": {"Vzz_1e21_V_per_m2": 6.04, "asymmetry": 0.38, "isotope": "17O", "quadrupole_coupling_size_MHz": 3.74, "highest_NQR_line_MHz": 1.09}, "O6": {"Vzz_1e21_V_per_m2": 5.62, "asymmetry": 0.41, "isotope": "17O", "quadrupole_coupling_size_MHz": 3.48, "highest_NQR_line_MHz": 1.01}}}, "ground_state": {"method": "r²SCAN+U", "program": "dft", "energy_above_hull_meV_per_atom": 11, "magnetic_order": "antiferromagnetic"}, "notes_on_the_results": {"notes": ["By Löwdin's projections, Cu1's d orbitals hold 9.37 electrons, and dxy + dx²−y² − (dxz + dyz)/2 − dz² is +0.23, with z along the axis of Vzz; Cu2's d orbitals hold 9.36 electrons, and dxy + dx²−y² − (dxz + dyz)/2 − dz² is +0.23, with z along the axis of Vzz. These counts move charge from anions to cations, so they compare only between sites with like neighbours, and to about 0.03 electron. A positive imbalance makes Vzz more positive, but uneven p orbitals, which aren't counted, often outweigh it.", "Where the asymmetry is near 1, Vzz's sign and axis say little.", "The remaining notes are on the crystal's structure and ground state.", "The electrons with a U may settle in several states, and this is the lowest that a search found in this cell."]}, "run_times": {"this_property": ["r²SCAN+U single point with electric field gradients (24 atoms, 120 k-points, spin-polarised): 60 s on 16 vCPUs (AMD EPYC).", "r²SCAN+U single point (24 atoms, 120 k-points, spin-polarised): 68 s on 16 vCPUs (AMD EPYC).", "Together these used 34 vCPU-minutes."]}}